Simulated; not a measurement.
{"formula": "Pd12Pt3Au", "space_group": "P4/mmm", "property": "magnetic ground state among collinear orders", "method": {"name": "r²SCAN", "program": "dft", "known_error": "On metals with no moment on V to Ni or in an f shell in our tests, it told rightly whether a magnet has a net moment or is an antiferromagnet in 4 of 7, gave moments to 7 of 18 that have no magnetic order, and made weak magnets' moments several times too large. Its competing phases and elements may have used any of our builds. Put on one zero, their energies agreed within 0.13 meV per atom in nine of ten, but about one magnetic run in fifty ended in another state."}, "notes": ["The moments are spins alone, and a site's is that within a sphere whose radius is about 0.4 of its atom's shortest bond.", "A label such as Pd1 counts that element's sites, in the structure's order.", "The values with spin–orbit coupling rest on a further run, with no atom moved and the spins started along c. All the others leave it out.", "The magnetic orders were compared without spin–orbit coupling, which is strong on Pt, and can change which is lowest."], "caution": "Some of these results are doubtful; see the notes after them.", "structure": {"cell": {"a": 3.93, "c": 15.7}, "sites": [["Pd", "1a", 0, 0, 0], ["Pd", "1b", 0, 0, 0.5], ["Pd", "2g", 0, 0, 0.2483], ["Pd", "4i", 0, 0.5, 0.1243], ["Pd", "4i", 0, 0.5, 0.3719], ["Pt", "1c", 0.5, 0.5, 0], ["Pt", "2h", 0.5, 0.5, 0.2477], ["Au", "1d", 0.5, 0.5, 0.5]], "relaxed_in": "r²SCAN", "starting_structure": "a calculated one from the Alexandria database"}, "values": {"magnetic_order": "ferromagnetic", "kind_of_order_is_decided_in_this_method": false, "net_moment_μB_per_formula_unit": 5.43, "magnetisation_T": 0.26, "site_moments_μB": {"Pd1": 0.39, "Pd2": 0.27, "Pd3": 0.37, "Pd4": 0.39, "Pd5": 0.33, "Pt1": 0.43, "Pt2": 0.45, "Au": 0.05}, "spin_polarisation_at_fermi_level_percent": -44, "with_spin_orbit": {"sizes_of_spin_moments_μB": {"Pd": 0.27, "Pt": 0.3}, "net_spin_moment_μB_per_formula_unit": 3.96}, "without_it_on_the_same_k_points": {"sizes_of_spin_moments_μB": {"Pd": {"from": 0.27, "to": 0.4}, "Pt": 0.45}, "net_spin_moment_μB_per_formula_unit": 5.42}, "list_of_orders": [{"order": "parallel spins", "energy_meV_per_magnetic_atom": 0}, {"order": "spins opposed in all of the Pd5–Pd5 pairs at 3.99 Å (0.3 μB on only 11/12 of the Pd)", "energy_meV_per_magnetic_atom": 0.7}, {"order": "no moments", "energy_meV_per_magnetic_atom": 5.6}]}, "ground_state": {"method": "r²SCAN", "program": "dft", "energy_above_hull_meV_per_atom": 7}, "notes_on_the_results": {"notes": ["By their coarse meshes of k-points, the list's energies can be several meV off.", "The polarisation is averaged over about 0.1 eV, and is negative since it favours the minority spin.", "The magnetic order is undecided, since the lowest states are too close to rank with confidence. One of them has opposed spins and no net moment, and the values are for another. DFT often gives a metal weak moments that the real one lacks, so this one's may not be real.", "This is the lowest state found from 14 collinear starts. The list's distances and energies, per Pd or Pt atom, are from rougher runs with fewer k-points, on the structure relaxed from parallel spins. With the two compared states relaxed and with the full k-points, the best other state lies 1.8 meV per Pd or Pt atom higher."]}}